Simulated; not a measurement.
{"formula": "Ca2MgIn6", "space_group": "P-3m1", "property": "optical response and colour of a metal", "method": {"name": "r²SCAN", "program": "dft", "known_error": "In our tests on 21 metals, its reflectance near 633 nm missed the measured one by 4 percentage points in the median, but by 19 to 28 in copper, TiN and AuAl₂, and in an earlier test by 38 in VN."}, "notes": ["The spectrum is that of independent particles, without local fields or spin–orbit coupling. The free electrons' damping isn't calculated, but taken as 0.1 eV. The transitions between bands are smeared by 0.1 eV, and their lifetimes, which would smooth peaks and dips, are left out.", "A reflectance is a flat surface's at normal incidence, and the colour is that of its mirror reflection in daylight. They and ε are means over polarisations. The film is free-standing and has that mean ε, and the sunlight is AM1.5G. The sphere is far smaller than the wavelength, and a value for a range is a mean over photon energy. The dip is the lowest clear local minimum from 390 to 750 nm, and its place is only rough.", "The lowest plasmon is taken as the first energy at which ε₁ rises through zero with an ε₂ under 2, or under 5 if that zero is sharp. The strongest peak of energy loss can lie far higher. Over 8 eV ε₁ often grazes zero, so the plasmon can be many eV wide, and another zero could have counted. Its energy hasn't been tested against measurement."], "structure": {"cell": {"a": 6.496, "c": 6.505}, "sites": [["Ca", "2d", "1/3", "2/3", 0.1398], ["Mg", "1a", 0, 0, 0], ["In", "6i", 0.1774, 0.8226, 0.6732]], "relaxed_in": "r²SCAN", "starting_structure": "a calculated one from the Alexandria database"}, "values": {"unscreened_plasma_energy_of_free_electrons_eV": 4.98, "least_unscreened_plasma_energy_over_polarisations_eV": 3.69, "polarisation_of_plasmon_and_onset": "across c", "lowest_plasmon_eV": 11.16, "interband_onset_eV": null, "reflectance_percent": {"450 nm": 71, "550 nm": 70, "633 nm": 70, "650 nm": 69}, "permittivity_at_633_nm": {"ε1": -13, "ε2": 25}, "dip_in_reflectance": {"wavelength_nm": 720, "reflectance_percent": 66}, "interband_ε2": {"0.5 eV": 129, "0.75 eV": 69, "1 eV": 44, "1.25 eV": 33, "1.5 eV": 24, "2 eV": 24, "3 eV": 11, "5 eV": 3.7}, "plasmonic_quality_−ε1/ε2_at_633_nm": 0.51, "colour_CIELAB": {"L*": 87, "a*": 2, "b*": 0, "C*": 2}, "sunlight_absorbed_by_an_opaque_piece_percent": 28, "daylight_through_a_10_nm_film_percent": 20, "width_of_hyperbolic_range_eV": 0.0, "absorption_of_a_small_sphere_in_water_um2_per_um3": {"400 to 700 nm": 12, "700 to 1350 nm": 3.7}, "mean_interband_ε2_from_800_to_2500_nm": 54}, "ground_state": {"method": "r²SCAN", "program": "dft", "energy_above_hull_meV_per_atom": 59, "magnetic_order": "none"}, "notes_on_the_results": {"notes": ["The free electrons' plasma energy is 4.98 eV (5.5 across c and 3.7 along c). The plasmon is given for light polarised across c, where the crystal conducts best. With the transitions between bands, the lowest plasmon lies at 11.16 eV, where that polarisation's ε₁ rises through zero and ε₂, with the free electrons' part, is 0.14.", "For light polarised across c, the ε₂ of the transitions between bands is already over 1 at 0.3 eV, the lowest energy that is looked at, so no onset is given. A clear window, in which it stays under 1 just above the plasmon, is looked for only where the plasmon lies under 5 eV.", "At 633 nm, by axis, ε is −20 + 22i across c and 1.7 + 31i along c. Depending on the polarisation, it reflects 75% across c and 59% along c, a contrast of 16 points.", "The absorption of a small sphere of it in water has no strong, clear peak between 0.5 and 5 eV, but rises to 127 μm² per μm³ by 5 eV. The sphere's plasmon needs ε₁ near −3.5 and a small ε₂.", "From 1.57 eV to 1.99 eV, ε₁ is negative for one polarisation and positive for another. But to count as hyperbolic it has to be larger in size than ε₂ in both, and no such range is 0.05 eV wide. Within that stretch it comes nearest at 1.76 eV, where ε is −19 + 24i across c and 7.8 + 22i along c."]}, "run_times": {"this_property": ["r²SCAN single point with independent-particle optics (9 atoms, 336 k-points, 131 bands, k·p interpolation between the k-points): 88 s on 4 vCPUs (AMD EPYC)."]}}